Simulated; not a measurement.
{"formula": "YRhB4", "space_group": "Pbam", "property": "electron–phonon coupling and superconductivity", "method": {"name": "Harmonic phonons and their coupling to the electrons by linear response in PBEsol, without spin–orbit coupling, and then the isotropic Eliashberg equations, with an assumed μ* of 0.13, the conventional value (arXiv:cond-mat/9604124), which we take at the phonons' root mean square energy", "program": "dft", "known_error": "In our tests on 33 superconductors, which were without spin–orbit coupling, it missed the measured transition temperatures by a factor of about two on average, and 19 values of λ that are inferred from experiment by a factor of 1.4."}, "notes": ["The mesh of phonons stands for a supercell 12 Å wide. The electrons' smearing of 0.4 eV, with which the phonons were calculated, can hide a weak charge-density wave. For the sums over the Fermi surface, the phonons and their coupling were interpolated onto a much denser mesh.", "Our own script gets the gap at 0 K, which is Δ and not 2Δ, from the isotropic transition by Mitrović's fit, the coherence length from that gap, and the penetration depth from λ and the plasma energy, as means over directions for a crystal without defects.", "It's in PBEsol since the DFT code's linear response in r²SCAN, as we've set it up, could have outlasted the time that we give a run.", "The remaining notes are on the crystal's structure and ground state.", "A real form can lie above another if it is made at high pressure or temperature. DFT can also misrank two forms, as r²SCAN puts rutile above anatase, and hcp Co above bcc."], "structure": {"cell": {"a": 5.954, "b": 11.547, "c": 3.557}, "sites": [["Y", "4g", 0.131, 0.1489, 0], ["Rh", "4g", 0.142, 0.4057, 0], ["B", "4h", 0.0224, 0.6922, 0.5], ["B", "4h", 0.112, 0.5467, 0.5], ["B", "4h", 0.1368, 0.9692, 0.5], ["B", "4h", 0.2109, 0.8132, 0.5]], "relaxed_in": "r²SCAN", "starting_structure": "a calculated one from the Materials Project"}, "values": {"electron_phonon_coupling_lambda": 0.41, "lambda_by_the_element_that_moves": {"Y": 0.07, "Rh": 0.08, "B": 0.26}, "three_lowest_branches_share_of_lambda_percent": 4, "most_strongly_coupled_share_of_the_zone_that_gives_half_of_lambda_percent": 47, "superconducting_temperature_K": 0.86, "superconducting_temperature_at_other_mu_star_K": {"0.10": 2.0, "0.16": 0.29}, "superconducting_temperature_anisotropic_K": 1.0, "superconducting_temperature_by_mcmillans_formula_K": 1.0, "superconducting_temperature_by_allen_and_dynes_formula_K": 1.0, "superconducting_gap_meV": 0.13, "gap_spread_percent": 77, "london_penetration_depth_nm": 77, "coherence_length_nm": 450, "sommerfeld_coefficient_with_phonon_enhancement_mJ_per_K2_per_mol_of_formula_units": 4.5, "states_of_both_spins_at_fermi_level_per_eV_per_atom": 0.22, "plasma_energy_eV": 3.0, "root_mean_square_fermi_speed_1e6_m_per_s": 0.4, "coupling_weighted_logarithmic_mean_phonon_energy_meV": 42, "coupling_weighted_root_mean_square_phonon_energy_meV": 54, "lambda_times_mean_square_phonon_energy_meV2": 1200, "phonon_energy_below_which_half_of_lambda_lies_meV": 48, "highest_phonon_energy_meV": 110}, "ground_state": {"method": "r²SCAN", "program": "dft", "energy_above_hull_meV_per_atom": 7, "magnetic_order": "none"}, "notes_on_the_results": {"notes": ["The values aren't for the structure given, but for the one to which it relaxes again in PBEsol, where its volume is 2.1% smaller.", "The anisotropic transition temperature is from equations that let the gap vary over the Fermi surface, and follow the density of states away from the Fermi level. At a quarter of that temperature, the middle 90% of the states at the Fermi level have gaps of 0.09 to 0.20 meV, a spread of 77% of their mean.", "With an eighth of the points on the mesh for the Fermi surface, λ comes out within 1%, and the transition within 0.1 K. The full mesh's density of states is within 3% of the converged one. The phonons' own mesh wasn't refined. At q = (0, 0, 0.5), q = (0, 0.5, 0), q = (0, 0.5, 0.5), q = (0.5, 0, 0), q = (0.5, 0.5, 0) and q = (0.5, 0.5, 0.5) in the reciprocal axes of the cell that is given, where a distortion would double the primitive cell, the phonons are merely interpolated, so an instability there could be missed.", "The remaining notes are on the crystal's structure and ground state.", "The crystal lies 7 meV per atom above another structure of this formula, one built by analogy with a form of YNiB₄, in space group I4/mmm."]}, "run_times": {"this_property": ["PBEsol single point (24 atoms, 48 k-points): 12 s on 4 vCPUs (Intel Xeon).", "PBEsol single point (24 atoms, 360 k-points): 23 s on 16 vCPUs (Intel Xeon).", "PBEsol relaxation (24 atoms, 160 k-points, 6 steps): 8 s on 16 vCPUs (AMD EPYC).", "PBEsol DFPT electron–phonon coupling with its ground state, Boltzmann resistivity and Eliashberg equations (24 atoms, 162 k-points, 6-point q-mesh, 3,072-point fine k- and q-mesh): 65 min on 60 vCPUs (AMD EPYC).", "Together these used 65 vCPU-hours."]}}